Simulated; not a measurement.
{"formula": "La4SnSiTe2", "space_group": "P2/m", "property": "Bader charges", "method": {"name": "r²SCAN+rVV10, with Bader's analysis of the density", "program": "our DFT code", "known_error": "In our tests on over 100 crystals, our DFT code's and VASP's mean charges of an element differed by 0.01 e in the median, and by about 0.3 e at most, in perchlorates, where our DFT code's match a calculation with all the electrons."}, "notes": ["A Bader charge is not an oxidation state: in a salt it's usually smaller, and in an alloy it also counts how the atoms share the space.", "Our own script averages the atoms' charges, and gives any maximum of the density on a bond between two like atoms of a non-metal or metalloid to those atoms.", "Electrons between the atoms, as in an electride, count as an atom's unless the density has a maximum there.", "The values leave out spin–orbit coupling."], "values": {"mean_charges_e": {"La": 1.55, "Sn": -1.71, "Si": -1.88, "Te": -1.31}, "mean_basin_volumes_Å3": {"La": 24.7, "Sn": 43.7, "Si": 38.9, "Te": 44.1}}, "structure": {"cell": {"a": 7.903, "b": 4.533, "c": 7.97, "beta": 109.13}, "sites": [["La", "2m", 0.2652, 0, 0.7721], ["La", "2n", 0.2535, 0.5, 0.2345], ["Sn", "1a", 0, 0, 0], ["Si", "1e", 0.5, 0.5, 0], ["Te", "1f", 0, 0.5, 0.5], ["Te", "1g", 0.5, 0, 0.5]], "relaxed_in": "r²SCAN+rVV10", "starting_structure": "a calculated one from the Alexandria database"}, "ground_state": {"method": "r²SCAN+rVV10", "program": "our DFT code", "energy_above_hull_meV_per_atom": 37, "magnetic_order": "none"}, "run_times": {"this_property": ["Our DFT code, r²SCAN+rVV10 single point with Bader charges (8 atoms, 336 k-points): 21 s on 16 vCPUs (AMD EPYC)."]}}